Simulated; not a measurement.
{"formula": "LiMgIrO4", "space_group": "Imma", "property": "magnetic ground state among collinear orders", "method": {"name": "r²SCAN", "program": "dft", "known_error": "On insulators without a U in our tests, it told rightly whether a magnet has a net moment or is an antiferromagnet in 124 of 135, missed measured ordered moments by 0.4 μB on average, and gave an order to 9 of 22 that really have none. Its competing phases and elements may have used any of our builds. Put on one zero, their energies agreed within 0.13 meV per atom in nine of ten, but about one magnetic run in fifty ended in another state."}, "notes": ["The moments are spins alone, and a site's is that within a sphere whose radius is about 0.4 of its atom's shortest bond. That holds only a third to three quarters of a 4d or 5d ion's spin.", "A label such as O1 counts that element's sites, in the structure's order.", "The values with spin–orbit coupling rest on a further run, with no atom moved and the spins started along c. All the others leave it out.", "With spin–orbit coupling a gap in r²SCAN is usually too narrow, so it needn't be nearer the real one than the gap without.", "The magnetic orders were compared without spin–orbit coupling, which is strong on Ir, and can change which is lowest."], "caution": "Some of these results are doubtful; see the notes after them.", "structure": {"cell": {"a": 5.998, "b": 6.164, "c": 8.308}, "sites": [["Li", "4e", 0, 0.25, 0.6379], ["Mg", "4c", 0.25, 0.25, 0.25], ["Ir", "4a", 0, 0, 0], ["O", "8h", 0, 0.0207, 0.2288], ["O", "8i", 0.217, 0.25, 1.0004]], "relaxed_in": "r²SCAN", "starting_structure": "a calculated one, made by putting other elements into a structure from the Materials Project or the Crystallography Open Database and relaxing it with the learned potential PET-OMat"}, "values": {"magnetic_order": "antiferromagnetic", "kind_of_order_is_decided_in_this_method": true, "net_moment_μB_per_formula_unit": 0.0, "site_moments_μB": {"Ir": [0.82, -0.82], "O1": [0.25, -0.25], "O2": [0.06, -0.06]}, "with_spin_orbit": {"sizes_of_spin_moments_μB": {"Ir": 0.78, "O": {"from": 0.05, "to": 0.25}}}, "without_it_on_the_same_k_points": {"sizes_of_spin_moments_μB": {"Ir": 0.82, "O": {"from": 0.06, "to": 0.25}}}, "list_of_orders": [{"order": "the ground state's order (spins opposed in none of the Ir–Ir pairs at 3.08 Å, all at 5.12 Å, all at 5.98 Å and none at 6.00 Å)", "energy_meV_per_magnetic_atom": -22}, {"order": "spins opposed in none of the Ir–Ir pairs at 3.08 Å, half at 5.12 Å, half at 5.98 Å and all at 6.00 Å", "energy_meV_per_magnetic_atom": -11.7}, {"order": "spins opposed in half of the Ir–Ir pairs at 3.08 Å, half at 5.12 Å, half at 5.98 Å and all at 6.00 Å", "energy_meV_per_magnetic_atom": -8.2}, {"order": "spins opposed in half of the Ir–Ir pairs at 3.08 Å, half at 5.12 Å, half at 5.98 Å and none at 6.00 Å", "energy_meV_per_magnetic_atom": -7.7}, {"order": "parallel spins", "energy_meV_per_magnetic_atom": 0}, {"order": "spins opposed in all of the Ir–Ir pairs at 3.08 Å, half at 5.12 Å, half at 5.98 Å and all at 6.00 Å", "energy_meV_per_magnetic_atom": 1.5}]}, "ground_state": {"method": "r²SCAN", "program": "dft", "energy_above_hull_meV_per_atom": 22}, "notes_on_the_results": {"notes": ["By their coarse meshes of k-points, the list's energies can be several meV off.", "Spins are parallel out to 3.08 Å, and opposed in all of the Ir–Ir pairs at 5.12 Å and in all at 5.98 Å. The spins form alternating (001) layers, 4.2 Å apart.", "This is the lowest state found from nine collinear starts. The list's distances and energies, per Ir, are from rougher runs with fewer k-points, on the structure relaxed from parallel spins. With the full k-points, and relaxed only where that promised a gain, this state lies 22 meV per Ir below parallel spins. Relaxing this order promised next to no gain, so its structure is the one to which the parallel start relaxed. The list leaves out further states, from +1.7 up.", "Without a U, the gap in r²SCAN of a compound with moments on an open d shell can be several times too narrow.", "By the formula's charges, its Ir has four 5d electrons, and in an octahedron spin–orbit coupling usually leaves such an ion with no moment (J = 0). So the real crystal may well have no moments on Ir, and no order of them. In our tests K₂OsBr₆ and Ba₂YIrO₆ kept their moments even with the coupling, though both are really non-magnetic (Warzanowski et al., doi:10.1103/PhysRevB.108.125120, 2023; and Hammerath et al., arXiv:1707.06027, 2017)."]}}